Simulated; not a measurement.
{"property": "hyperfine couplings of a paramagnetic defect, as ESR and ENDOR would see them", "host": "polar orthorhombic HfO₂", "formula": "HfO2", "defect": "Mg on a site of Hf next to Zr on a site of Hf", "symbol": "Mg_Hf–Zr_Hf", "charge": -1, "spin_S": "1/2", "method": "Every coupling is calculated by DFT, and not measured, in the plane-wave PAW program VASP 6.6.1 (a patched build), with the tensors as in Szász, Hornos, Marsman and Gali (Phys. Rev. B 88, 075202). Each is under its method's name: the screened hybrid HSE06; DD-PBE0, an unscreened hybrid with a share of 1/ε∞ = 0.212 of exact exchange (with ε∞ from r²SCAN in our DFT code); the meta-GGA r²SCAN; or the GGA PBEsol. With less exact exchange a trapped carrier tends to spread further. The cell has 144 sites, on r²SCAN's lattice from our DFT code, with the Γ point alone, a cutoff of 405 eV and the PAW files Hf_sv, Mg_pv, O and Zr_sv_GW. The starting structure and the spin came from an earlier search over sites, shapes and spins, in r²SCAN and HSE06 in our DFT code. HSE06 relaxed it at that spin, aiming at forces under 0.05 eV/Å. Each method was then made self-consistent at that one structure and spin, from HSE06's orbitals. The contact term includes VASP's perturbative term for the core's polarisation at O, which VASP finds with a GGA's potential in every method. It leaves out the frozen core's polarisation at Hf, Mg and Zr. No quadrupole coupling is given for Hf, as the field gradient there depends too much on the PAW file or on spin–orbit coupling. The calculation is scalar-relativistic, with no spin–orbit coupling, and so has no g shift and no orbital term. It has no vibrations either. Nuclear spins, moments and abundances are from EasySpin's table, after Stone (IAEA INDC(NDS)-0658 and 0650).", "lab_check": "For nuclei other than transition-metal guests' own, the method passed its check against 73 measured couplings of 45 centres: HSE06's median error in a coupling's size was 7%, with 65 within 30%. DD-PBE0's was 7%, r²SCAN's 10% and PBEsol's 19%. HSE06's median error in 16 measured quadrupole couplings' sizes was 8%, and 58 of 71 centres had the point group of their source's model. Signs weren't checked, and many of the measured values were read from abstracts or from others' tables. Another 8 measured centres have no finished calculation.", "known_error": "In tests in HSE06 on a few centres, the largest coupling of the atom with the most spin changed by up to 7% in a cell twice as large (5 centres, in SiC, AlN, Si₃N₄ and HfO₂), by up to 3% with a higher cutoff and finer grids (9 centres), and by under 1% when relaxed further (10). In the first two of those tests, weaker couplings changed by up to 11% and 6%. All of those were at the Γ point. For five more centres in smaller cells of InGaZnO₄, In₂O₃ and ZnO, three of them at a mean-value point, the higher cutoff and finer grids changed none by over 4%. In narrower gaps the spin reaches further, and the errors are larger: for Se⁺ in Si, in PBEsol, 512 sites on a mesh changed the nearest Si's coupling by about 20%, and a weaker one by over a factor of two. Each PAW file was tested on a few small radicals or free ions, against all-electron X2C in PySCF in the same functional, with the coupling's operator by our own code. Each isotope below has VASP's error in a for the worst test with s-like spin, and for the worst with pure p or d spin, whose a comes from polarisation alone, where there was such a test. Those errors are percentages of the all-electron HSE06 value, and a positive one lies on the side away from zero. With p or d spin, much of r²SCAN's and PBEsol's difference from HSE06 in a is this error in the core's treatment, so b and the atoms' spins compare the functionals more fairly. The field gradients weren't tested in that way. Quadrupole couplings of B, Zn, Ga, Ge and In may be somewhat off. Searching 61 defects again, with three times the random moves, found a lower state at 7 of their 183 stable charges (4%).", "definitions": "Couplings are for H = S·A·I, with the state's whole spin S, and include the sign of the isotope's magnetic moment. The isotropic part a is the contact term. The axial part b is half of the dipolar principal value of largest size, so an axial tensor has a + 2b along its axis and a − b across it. At g = 2, 28.0 MHz splits a line by 1 mT. Vzz is the electric field gradient's principal value of largest size, and η is |Vxx − Vyy|/|Vzz|. In the methods other than HSE06, b and Vzz are from the principal values whose axes lie nearest to HSE06's. An atom's spin is the net spin, in electrons, of all the space that is nearer to it than to any other atom, so a vacancy's is shared among its neighbours. The parts by angular momentum are those within its PAW sphere, which misses much of a diffuse orbital and can take in some of a neighbour's. Places are in Å from the defect's middle. They and the axes are in the Cartesian frame of the primitive cell below. A small v is a vacancy.", "notes": ["In the search this charge was never the lowest, at any Fermi level in the gap, so it would be seen only out of equilibrium, as after light or irradiation.", "A small a of Zr is rough, and wasn't used in finding the point group. The couplings were calculated with VASP's fine grid doubled. ", "In the search for starts this host's cell held electrons even around isovalent Zr, so a weakly held electron may be partly the host's own."], "structure_in_HSE06": {"in_words": "One Mg lies on a 7-fold site of Hf, with 7 O at 2.10 to 2.50 Å. One Zr lies on a 7-fold site of Hf, with 7 O at 2.03 to 2.27 Å. Those two atoms are 3.84 Å apart.", "atoms_as_element_x_y_z_spin": ["Mg 1.51 -0.03 -1.18 0.00", "Zr -1.51 0.03 1.18 0.00", "O -0.69 1.76 0.51 0.00", "O 0.01 -0.97 -0.07 0.00", "O 0.53 1.62 -2.05 0.85", "O -0.15 -0.95 2.48 0.00", "O 2.67 -1.37 -0.01 0.00", "O 1.96 1.05 0.61 0.01", "O 3.14 1.07 -2.06 0.03", "O -2.62 -1.34 -0.07 0.00", "O -3.29 1.05 0.46 0.00", "O -2.08 1.03 3.04 0.00", "O 2.52 -1.40 -2.60 0.00", "O -2.78 -1.33 2.48 0.00", "O -0.24 -1.03 -2.66 0.02"]}, "spin_on_all_atoms_by_element": {"HSE06": {"Hf": -0.03, "Mg": -0.01, "O": 1.03, "Zr": 0.0}, "DD-PBE0": {"Hf": -0.03, "Mg": 0.0, "O": 1.03, "Zr": 0.0}, "r²SCAN": {"Hf": -0.03, "Mg": -0.01, "O": 1.03, "Zr": 0.0}, "PBEsol": {"Hf": -0.03, "Mg": 0.0, "O": 1.03, "Zr": 0.0}}, "isotopes": {"²⁵Mg": {"I": "5/2", "γ/2π_MHz/T": -2.608, "Q_barn": 0.199, "natural_abundance_percent": 10.0, "tests_on_radicals": {"with s-like spin": {"all_electron_a_in_HSE06_MHz": -177, "VASP's_error_percent": {"HSE06": 0, "r²SCAN": -6, "PBEsol": 0}}, "VASP's_error_in_b_in_HSE06_percent": 1}}, "⁹¹Zr": {"I": "5/2", "γ/2π_MHz/T": -3.975, "Q_barn": -0.176, "natural_abundance_percent": 11.22, "tests_on_radicals": {"with pure d spin": {"all_electron_a_in_HSE06_MHz": 241, "VASP's_error_percent": {"HSE06": 16, "r²SCAN": 58}}, "with s-like spin": {"all_electron_a_in_HSE06_MHz": -255, "VASP's_error_percent": {"HSE06": -12, "r²SCAN": -9, "PBEsol": -10}}, "VASP's_error_in_b_in_HSE06_percent": 0}}, "¹⁷O": {"I": "5/2", "γ/2π_MHz/T": -5.774, "Q_barn": -0.0256, "natural_abundance_percent": 0.038, "tests_on_radicals": {"with s-like spin": {"all_electron_a_in_HSE06_MHz": -275, "VASP's_error_percent": {"HSE06": 3, "r²SCAN": 15, "PBEsol": 6}}, "with pure p spin": {"all_electron_a_in_HSE06_MHz": -58.8, "VASP's_error_percent": {"HSE06": 5, "r²SCAN": 69, "PBEsol": 19}}, "VASP's_error_in_b_in_HSE06_percent": 2}}, "¹⁷⁷Hf": {"I": "7/2", "γ/2π_MHz/T": 1.728, "Q_barn": 3.37, "natural_abundance_percent": 18.6, "tests_on_radicals": {"with pure d spin": "none", "with s-like spin": {"all_electron_a_in_HSE06_MHz": 511, "VASP's_error_percent": {"HSE06": 10, "r²SCAN": 10, "PBEsol": 12}}, "VASP's_error_in_b_in_HSE06_percent": -7}}}, "about_the_shells": "No symmetry was imposed on the runs. The approximate point group has those of the crystal's operations that keep the nearby atoms within 0.07 Å (0.2 Å in a flexible network, if its bonds match), and the main spins and their couplings within 15%, in HSE06 or on a mesh if one was run. Spins and tensors are averaged over it, since the supercell and its k-point often have less symmetry than the defect. Where they split like nuclei by more than that, the group found is too low. A shell is the nuclei of one element that lie about as far from the defect's middle and whose principal values match within about 5% of the largest, by symmetry or by chance. Its values are their mean, and its place, neighbours and axis are those of one of them. Only the defect's own atoms, those with the most spin and the most strongly coupled are given, and none that lies nearly as close to the defect's image in the next cell. The values are for one frozen structure, whose spin can be gathered on fewer atoms than ESR finds. A real centre that hops or tunnels between like distortions shows their average, and one on another of the host's sites may differ.", "approximate_point_group": "C1", "shells": [{"nucleus": "²⁵Mg", "count": 1, "role": "the defect's own", "place_Å": "1.51 -0.03 -1.18", "from_the_nearest_atom_with_the_most_spin_Å": 2.11, "neighbours": "6 O at 2.10 to 2.22 Å", "spin_on_each_atom": {"HSE06": -0.005, "DD-PBE0": -0.004, "r²SCAN": -0.005, "PBEsol": -0.004}, "spin_in_its_sphere_in_HSE06": {"s": -0.001, "p": -0.001}, "isotropic_a_MHz": {"HSE06": 2.61, "DD-PBE0": 2.57, "r²SCAN": 2.57, "PBEsol": 2.49}, "axial_b_MHz": {"HSE06": -0.25, "DD-PBE0": -0.25, "r²SCAN": -0.18, "PBEsol": -0.17}, "principal_values_in_HSE06_MHz": [2.86, 2.86, 2.11], "axis_of_b_in_HSE06": "-0.43 0.81 -0.39", "quadrupole_coupling_eQVzz/h_MHz": {"HSE06": 4.86, "DD-PBE0": 4.88, "r²SCAN": 5.11, "PBEsol": 5.06}, "η_in_HSE06": 0.91}, {"nucleus": "⁹¹Zr", "count": 1, "role": "the defect's own", "place_Å": "-1.51 0.03 1.18", "from_the_nearest_atom_with_the_most_spin_Å": 4.14, "neighbours": "7 O at 2.03 to 2.27 Å", "spin_on_each_atom": {"HSE06": 0.0, "DD-PBE0": 0.0, "r²SCAN": 0.0, "PBEsol": -0.001}, "isotropic_a_MHz": {"HSE06": -0.08, "DD-PBE0": -0.07, "r²SCAN": -0.09, "PBEsol": -0.09}, "axial_b_MHz": {"HSE06": -0.09, "DD-PBE0": -0.09, "r²SCAN": -0.09, "PBEsol": -0.07}, "principal_values_in_HSE06_MHz": [-0.27, 0.02, 0.0], "axis_of_b_in_HSE06": "-0.42 -0.45 0.79", "quadrupole_coupling_eQVzz/h_MHz": {"HSE06": 18.1, "DD-PBE0": 18.1, "r²SCAN": 18.1, "PBEsol": 18.1}, "η_in_HSE06": 0.98}, {"nucleus": "¹⁷O", "count": 1, "role": "the one with the most spin in HSE06", "place_Å": "0.53 1.62 -2.05", "neighbours": "1 Mg at 2.11 Å and 2 Hf at 2.24 to 2.26 Å", "spin_on_each_atom": {"HSE06": 0.852, "DD-PBE0": 0.834, "r²SCAN": 0.771, "PBEsol": 0.616}, "spin_in_its_sphere_in_HSE06": {"s": 0.012, "p": 0.681}, "isotropic_a_MHz": {"HSE06": -47.5, "DD-PBE0": -44.4, "r²SCAN": -93.7, "PBEsol": -24.2}, "core's_part_of_a_in_HSE06_MHz": 108, "axial_b_MHz": {"HSE06": -126, "DD-PBE0": -124, "r²SCAN": -116, "PBEsol": -90.9}, "principal_values_in_HSE06_MHz": [-300, 79.6, 78.3], "axis_of_b_in_HSE06": "0.75 0.54 0.39", "quadrupole_coupling_eQVzz/h_MHz": {"HSE06": -14.5, "DD-PBE0": -14.2, "r²SCAN": -13.0, "PBEsol": -9.61}, "η_in_HSE06": 0.07}, {"nucleus": "¹⁷O", "count": 1, "place_Å": "-2.01 1.04 -2.04", "from_the_nearest_atom_with_the_most_spin_Å": 2.6, "neighbours": "3 Hf at 2.02 to 2.21 Å", "spin_on_each_atom": {"HSE06": 0.063, "DD-PBE0": 0.069, "r²SCAN": 0.083, "PBEsol": 0.105}, "spin_in_its_sphere_in_HSE06": {"s": 0.002, "p": 0.058}, "isotropic_a_MHz": {"HSE06": -12.5, "DD-PBE0": -11.9, "r²SCAN": -16.2, "PBEsol": -8.87}, "core's_part_of_a_in_HSE06_MHz": 9.43, "axial_b_MHz": {"HSE06": -11.3, "DD-PBE0": -12.1, "r²SCAN": -14.3, "PBEsol": -16.6}, "principal_values_in_HSE06_MHz": [-35.2, -1.26, -1.05], "axis_of_b_in_HSE06": "1.00 -0.03 0.00", "quadrupole_coupling_eQVzz/h_MHz": {"HSE06": 1.94, "DD-PBE0": 1.91, "r²SCAN": 1.83, "PBEsol": 1.76}, "η_in_HSE06": 0.58}, {"nucleus": "¹⁷O", "count": 1, "place_Å": "3.14 1.07 -2.06", "from_the_nearest_atom_with_the_most_spin_Å": 2.67, "neighbours": "2 Hf at 1.99 to 2.07 Å and 1 Mg at 2.15 Å", "spin_on_each_atom": {"HSE06": 0.033, "DD-PBE0": 0.037, "r²SCAN": 0.056, "PBEsol": 0.088}, "spin_in_its_sphere_in_HSE06": {"s": 0.001, "p": 0.03}, "isotropic_a_MHz": {"HSE06": -5.67, "DD-PBE0": -5.57, "r²SCAN": -9.05, "PBEsol": -5.12}, "core's_part_of_a_in_HSE06_MHz": 4.83, "axial_b_MHz": {"HSE06": -6.03, "DD-PBE0": -6.75, "r²SCAN": -9.54, "PBEsol": -13.7}, "principal_values_in_HSE06_MHz": [-17.7, 0.46, 0.28], "axis_of_b_in_HSE06": "0.93 -0.37 0.03", "quadrupole_coupling_eQVzz/h_MHz": {"HSE06": -1.05, "DD-PBE0": -0.99, "r²SCAN": -0.82, "PBEsol": -0.37}, "η_in_HSE06": 0.43}, {"nucleus": "¹⁷⁷Hf", "count": 1, "place_Å": "1.09 2.74 -3.91", "from_the_nearest_atom_with_the_most_spin_Å": 2.24, "neighbours": "7 O at 2.02 to 2.24 Å", "spin_on_each_atom": {"HSE06": -0.01, "DD-PBE0": -0.01, "r²SCAN": -0.011, "PBEsol": -0.009}, "spin_in_its_sphere_in_HSE06": {"p": -0.001, "d": -0.01}, "isotropic_a_MHz": {"HSE06": -16.3, "DD-PBE0": -15.7, "r²SCAN": -15.9, "PBEsol": -12.8}, "axial_b_MHz": {"HSE06": 0.35, "DD-PBE0": 0.33, "r²SCAN": 0.29, "PBEsol": 0.05}, "principal_values_in_HSE06_MHz": [-16.9, -16.4, -15.6], "axis_of_b_in_HSE06": "-0.44 0.79 0.42"}, {"nucleus": "¹⁷⁷Hf", "count": 1, "place_Å": "-1.26 2.76 -1.28", "from_the_nearest_atom_with_the_most_spin_Å": 2.26, "neighbours": "7 O at 2.02 to 2.26 Å", "spin_on_each_atom": {"HSE06": -0.011, "DD-PBE0": -0.011, "r²SCAN": -0.012, "PBEsol": -0.009}, "spin_in_its_sphere_in_HSE06": {"p": -0.001, "d": -0.011}, "isotropic_a_MHz": {"HSE06": -15.3, "DD-PBE0": -14.9, "r²SCAN": -15.3, "PBEsol": -12.6}, "axial_b_MHz": {"HSE06": -0.71, "DD-PBE0": -0.67, "r²SCAN": -0.61, "PBEsol": -0.39}, "principal_values_in_HSE06_MHz": [-16.7, -15.1, -14.1], "axis_of_b_in_HSE06": "0.77 -0.60 -0.23"}, {"nucleus": "¹⁷O", "count": 1, "place_Å": "-0.66 1.73 -4.54", "from_the_nearest_atom_with_the_most_spin_Å": 2.76, "neighbours": "3 Hf at 2.05 to 2.16 Å", "spin_on_each_atom": {"HSE06": 0.023, "DD-PBE0": 0.024, "r²SCAN": 0.027, "PBEsol": 0.03}, "spin_in_its_sphere_in_HSE06": {"s": 0.001, "p": 0.022}, "isotropic_a_MHz": {"HSE06": -5.39, "DD-PBE0": -5.14, "r²SCAN": -6.13, "PBEsol": -3.75}, "core's_part_of_a_in_HSE06_MHz": 3.49, "axial_b_MHz": {"HSE06": -4.47, "DD-PBE0": -4.63, "r²SCAN": -5.0, "PBEsol": -5.04}, "principal_values_in_HSE06_MHz": [-14.3, -0.98, -0.88], "axis_of_b_in_HSE06": "0.37 0.01 0.93", "quadrupole_coupling_eQVzz/h_MHz": {"HSE06": 2.37, "DD-PBE0": 2.33, "r²SCAN": 2.23, "PBEsol": 2.06}, "η_in_HSE06": 0.68}], "agreement_between_methods": {"about": "Each is against HSE06. The overlap is 1 − Σ|s − s′|/Σ(|s| + |s′|) over all atoms, and is 1 where their spins are the same. The counts and the mean are over the shells above that have a principal value of 5 MHz or more in HSE06, and the mean is of the changes' sizes, in the principal value whose axis lies nearest to that of HSE06's largest. DD-PBE0 has nearly HSE06's share of exact exchange in this host, so their agreement is little test.", "DD-PBE0": {"overlap_of_the_atoms'_spins": 0.98, "shells_with_the_same_sign_of_a": "6 of 6", "same_strongest_shell": true, "mean_change_in_the_largest_principal_value_percent": 3}, "r²SCAN": {"overlap_of_the_atoms'_spins": 0.92, "shells_with_the_same_sign_of_a": "6 of 6", "same_strongest_shell": true, "mean_change_in_the_largest_principal_value_percent": 18}, "PBEsol": {"overlap_of_the_atoms'_spins": 0.77, "shells_with_the_same_sign_of_a": "6 of 6", "same_strongest_shell": true, "mean_change_in_the_largest_principal_value_percent": 31}}, "host_crystal": {"space_group": "Pca2_1", "primitive_cell_Å": ["0.0000 5.0301 0.0000", "0.0000 0.0000 5.0588", "5.2461 0.0000 0.0000"], "supercell_matrix": [[-2, 1, -1], [1, -2, -1], [-1, -2, 1]], "nearest_image_Å": 12.4}, "run_times": ["a rough start in PBEsol or PBEsol+U, an HSE06 relaxation, and the couplings in HSE06 and then in the three other methods, in VASP (144 atoms): 9,724 s on 16 vCPUs (Intel Xeon)."]}